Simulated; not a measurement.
{"formula": "TiRhGa2", "space_group": "Cmcm", "property": "plasma frequency and Fermi velocity", "method": {"name": "r²SCAN", "program": "The DFT code and BoltzTraP2 26.3.1", "known_error": "In our tests on 28 metals, its plasma frequencies missed the measured ones by 13% in the median and were mostly too high, most of all in the magnets Fe and FeSn, at 1.7 and 2.6 times the measured."}, "notes": ["BoltzTraP2 interpolated the bands from 5152 irreducible k-points. The sums over the Fermi surface are at 300 K, without spin–orbit coupling. The plasma frequency is Drude's, unscreened. All electrons are taken to have one mean free path λ, which isn't calculated. Correlations that make electrons heavier are left out."], "structure": {"cell": {"a": 4.121, "b": 9.514, "c": 6.249}, "sites": [["Ti", "4c", 0, 0.0795, 0.25], ["Rh", "4c", 0, 0.8027, 0.25], ["Ga", "8f", 0, 0.3709, 0.043]], "relaxed_in": "r²SCAN", "starting_structure": "a calculated one from the Alexandria database"}, "values": {"plasma_frequency_eV": 3.87, "rms_fermi_velocity_1e5_m_per_s": 4.27, "resistivity_times_mean_free_path_1e-16_ohm_m2": 15.6, "lowest_plasma_frequency_eV": 2.88, "highest_plasma_frequency_eV": 4.62, "resistivity_times_mean_free_path_along_best_axis_1e-16_ohm_m2": 10.8, "resistivity_times_mean_free_path_along_worst_axis_1e-16_ohm_m2": 24.6}, "ground_state": {"method": "r²SCAN", "program": "dft", "energy_above_hull_meV_per_atom": 111, "magnetic_order": "none"}, "notes_on_the_results": {"notes": ["The plasma frequency is 4.62 eV along a, 3.90 along b and 2.88 along c, with a root mean square of 3.87. On their own k-mesh, these sums have 0.48 states per eV and atom at the Fermi level.", "The resistivity times λ is 10.8 × 10⁻¹⁶ Ω m² along a, 17.0 along b and 24.6 along c, with a harmonic mean of 15.6."]}, "run_times": {"this_property": ["r²SCAN single point with band energies (8 atoms, 384 k-points, bands at 120 k-points): 31 s on 4 vCPUs (Intel Xeon).", "r²SCAN single point with band energies, 10 runs (8 atoms, 384 k-points): from 14 s (bands at 308 k-points) to 34 s (bands at 1,938 k-points) on 16 vCPUs (Intel Xeon), summing to 4.2 min.", "BoltzTraP2, band interpolation and Boltzmann transport, 4 runs (8 atoms, 8 bands): from 4 s (120 irreducible k-points) to 19 s (1,938 irreducible k-points) on 4 vCPUs (AMD EPYC), summing to 34 s.", "BoltzTraP2, band interpolation and Boltzmann transport (8 atoms, 8 bands, 5,152 irreducible k-points): 82 s on 32 vCPUs (AMD EPYC).", "Together these used 1.9 vCPU-hours."]}}